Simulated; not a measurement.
{"formula": "Li4Al3Si3O12Cl", "space_group": "P-43n", "property": "spin–orbit splittings at the band edges", "method": {"name": "r²SCAN with spin–orbit coupling", "program": "dft", "known_error": "In our tests on 11 semiconductors with no atom heavier than tellurium, r²SCAN's split-off energies were typically 5% under the measured ones (in Carrier and Wei, arXiv:cond-mat/0403409), while its gaps are usually too narrow, and its spin splittings have had only one test against measurement (Sakano et al., arXiv:1205.3005)."}, "notes": ["The bands, and so the gap, were made self-consistent with spin–orbit coupling, with no atom moved.", "The remaining notes are on the crystal's structure and ground state.", "The gap in r²SCAN is typically 20 to 30% too narrow, by our tests."], "values": {"r²SCAN_gap_without_the_coupling_eV": 6.04, "r²SCAN_gap_with_the_coupling_eV": 6.02, "valence_top_at": "Γ", "conduction_bottom_at": "Γ", "valence_spin_splitting_meV": 0, "conduction_spin_splitting_meV": 0, "conduction_spin_splitting_coefficient_α_eV_Å": "under 0.05"}, "structure": {"cell": {"a": 8.425}, "sites": [["Li", "8e", 0.1743, 0.1743, 0.1743], ["Al", "6c", 0.25, 0.5, 0], ["Si", "6d", 0.25, 0, 0.5], ["O", "24i", 0.0927, 0.3683, 0.6433], ["Cl", "2a", 0, 0, 0]], "relaxed_in": "r²SCAN", "starting_structure": "a calculated one from the Materials Project"}, "ground_state": {"method": "r²SCAN", "program": "dft", "energy_above_hull_meV_per_atom": 5, "magnetic_order": "none"}, "notes_on_the_results": {"notes": ["Without the coupling, the valence edge at Γ is a threefold level. With it, the second pair of levels there lies under 1 meV lower than the first, and the third 81 meV lower. The closest fit to one threefold level has a split-off energy of 81 meV. That doesn't count as a value, since without the coupling another level lies only 100 meV beyond it, and may be among those pairs.", "Without the coupling, the conduction edge isn't a threefold level that lies clear of the other bands, so it gets no split-off energy.", "Spins at the valence edge: the band's two branches lie within 1 meV of each other. At Γ the level is fourfold, or nearly, so no one linear coefficient describes it.", "Spins at the conduction edge: the band's two branches lie within 1 meV of each other. Near Γ they have no splitting that is linear in k, or one with a coefficient under 0.05 eV Å."]}, "run_times": {"this_property": ["r²SCAN+SOC single point with band energies (46 atoms, 3×3×3 k-mesh, with a search for the band edges over many further k-points): 2.4 min on 16 vCPUs (AMD EPYC)."]}}